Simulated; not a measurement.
{"material": "amorphous SiO₂/largely crystalline HfO₂ with an oxide layer of 75% Lu and 25% La", "family": "dipole layers between amorphous silica and largely crystalline hafnia", "design": {"dopant": "La", "codopant": "Lu", "share": 75}, "added_cations_1e14_per_cm2": {"La": 1.81, "Lu": 5.44}, "method": "Learned potentials made this structure. NEP89 quenched the two films, and PET-MAD relaxed them, and then, with every mass set to 25 u, melted the middle of the stack at 5000 K, held it at 3200 K for 4.5 ps, cooled it to 1400 K in 9 ps and then to 100 K, and relaxed it. r²SCAN at 500 eV (PAW, Γ point, dipole correction) then relaxed it for up to 12 steps, towards 0.12 eV/Å. Atoms tagged 0 stayed where the potentials put them, and those tagged 2 moved as one body. The undoped stacks' and crystalline oxides' values were calculated beforehand in the DFT code, with the same PAW files. A threshold shift is the vacuum step of a blank, which is the same stack with a layer of HfO₂, less this stack's.", "check_against_measurements": "This method missed its check: for six elements, differences between mean shifts were 0.32 V off, where 0.25 was allowed and predicting no change gives 0.44. That supports a large change's direction, and not its size. The other quantities are unchecked. No measured shift was compared for Lu.", "limits": "There is no silicon channel, gate metal or fixed charge, and the layer was put at the interface by hand. The potentials have no explicit long-range electrostatics. PET-MAD's energies favour large dipoles more than r²SCAN's do, so it probably exaggerates differences between layers. The slab's free faces can set its gap. The melt's height is fixed by an assumed volume for each oxide, which the added thickness mostly repeats.", "note": "This is one small glass. Its step scatters from glass to glass by 0.6 to 1.2 V, depending on the layer, so only the mean of many is a prediction. A state's shares are as the DFT code divides it among the atoms, and another division would give other shares.", "zero_of_the_shifts": "The blank only adds HfO₂ to HfO₂, which should shift nothing, yet its vacuum step lies 0.26 ± 0.05 V from that of the stack with no layer, for an unknown cause. So the zero of these shifts is unsure by about that much, and those from the blank were mostly more negative than the measured ones.", "threshold_shift_of_all_cells_V": {"mean": -0.294, "standard_error": 0.073, "cells": 128, "mean_from_the_stack_with_no_layer": -0.029}, "r2SCAN": {"vacuum_step_hafnia_less_silica_eV": -1.336, "slab_gap_eV": 4.043, "highest_filled_state_shares": {"O": 0.94, "Si": 0.0, "Hf": 0.01, "Lu": 0.04, "La": 0.01}, "lowest_empty_state_shares": {"O": 0.39, "Si": 0.0, "Hf": 0.61, "Lu": 0.0, "La": 0.0}, "threshold_shift_V": -0.283, "largest_force_left_eV_per_angstrom": 0.088, "dopants": {"La": {"effective_coordination_number": 4.65, "oxygen_bond_angstrom": 2.415, "share_of_its_oxygens_on_Si": 0.7, "share_of_its_oxygens_on_Hf": 0.3}, "Lu": {"effective_coordination_number": 4.92, "oxygen_bond_angstrom": 2.191, "share_of_its_oxygens_on_Si": 0.53, "share_of_its_oxygens_on_Hf": 0.6}}, "Si_O_Si_bridges": 40, "oxygens_on_one_Si": 16, "O_O_bonds": 0}, "structure_from_the_learned_potentials": {"cell_angstrom": [10.5, 10.5, 30.0], "elements": "O O O O O O Si Si O Si Si O Si Si O O O Si O O O O O Si O Si O O O O O O Si O O Si Si Si O Si O O O O Si O O O Si O O Si Si Si O Si O O O Si O Si O O O Si O O O Si O O O Hf O Hf O O Hf O O O O O Hf Hf O O O O O O Hf O Hf O O O O Hf O O O O O O Hf Hf Hf Hf O O Hf O O O Hf Hf O O O Hf O O O Hf Hf Hf O Hf O O O Hf Hf O O Hf O O O O O Hf O Lu O O O La O O O Lu O La Lu O Lu Lu O O O Lu", "tags": "01001011010111000000111110000110010111011001010100001110001000111111111121122112221212221211211211112221111212112222212221212222212112111211211111111111111111111111", "positions_angstrom": [[6.141, 8.973, 7.752], [2.109, 3.336, 11.142], [9.391, 1.949, 9.512], [10.166, 5.298, 6.706], [0.916, 7.815, 10.384], [6.963, 2.756, 8.865], [8.351, 3.193, 9.613], [10.344, 3.745, 15.78], [1.742, 6.793, 5.934], [4.596, 8.764, 10.885], [8.683, 5.002, 7.312], [6.169, 8.998, 11.246], [10.013, 5.134, 13.296], [3.14, 8.764, 15.711], [5.403, 3.307, 6.907], [3.148, 7.397, 8.111], [1.824, 9.548, 8.435], [3.17, 6.574, 6.706], [3.683, 3.306, 8.884], [4.172, 9.455, 9.501], [3.72, 9.334, 12.061], [6.06, 10.338, 13.592], [4.821, 5.674, 14.782], [3.607, 3.136, 10.535], [4.525, 7.079, 10.769], [0.199, 6.823, 6.456], [8.494, 9.266, 7.028], [4.538, 7.1, 5.978], [6.724, 8.22, 5.457], [4.28, 1.902, 11.251], [8.916, 0.288, 11.605], [7.877, 6.436, 7.091], [0.592, 8.653, 9.022], [2.911, 4.082, 13.625], [10.077, 9.801, 9.505], [9.034, 0.408, 9.988], [0.815, 7.624, 12.012], [5.645, 7.07, 15.005], [7.638, 0.006, 9.266], [7.291, 4.392, 12.181], [2.009, 7.664, 15.609], [3.407, 5.007, 6.958], [8.854, 4.558, 8.886], [10.26, 6.435, 12.389], [5.357, 8.448, 6.395], [6.261, 3.564, 13.067], [4.016, 9.436, 6.737], [0.29, 3.787, 12.835], [8.147, 7.855, 6.246], [7.968, 3.675, 6.627], [6.979, 1.038, 6.919], [7.304, 10.127, 7.74], [9.238, 9.777, 12.854], [5.286, 5.699, 10.354], [5.714, 7.578, 13.41], [4.506, 4.257, 7.873], [0.11, 7.644, 7.858], [5.345, 5.358, 8.787], [3.193, 9.608, 17.135], [3.329, 9.028, 8.185], [9.567, 7.525, 5.478], [6.842, 2.643, 7.255], [8.09, 3.404, 11.171], [8.061, 8.665, 13.03], [2.181, 7.119, 12.641], [6.464, 8.961, 12.845], [4.273, 4.623, 11.063], [10.157, 9.376, 16.829], [6.648, 5.571, 11.214], [1.808, 3.176, 12.758], [0.173, 9.014, 12.658], [1.898, 1.627, 13.217], [10.279, 3.664, 24.541], [10.197, 9.295, 18.823], [6.744, 0.491, 20.718], [10.277, 10.354, 23.016], [5.028, 9.236, 22.729], [6.764, 5.505, 20.876], [5.071, 6.731, 20.39], [5.027, 6.514, 22.529], [5.028, 3.984, 22.719], [6.775, 3.665, 24.539], [0.023, 2.541, 20.192], [8.527, 9.239, 22.723], [3.526, 4.132, 18.832], [6.777, 5.103, 23.01], [10.28, 6.47, 24.481], [10.275, 1.221, 24.493], [2.983, 2.528, 20.096], [1.526, 9.234, 22.724], [10.22, 5.349, 20.889], [10.449, 5.193, 14.891], [1.526, 7.762, 24.113], [3.251, 0.042, 20.893], [9.975, 4.24, 19.196], [8.528, 3.989, 22.727], [6.62, 10.159, 17.002], [4.83, 0.276, 18.898], [8.232, 8.25, 18.422], [3.222, 9.19, 19.161], [5.035, 1.263, 22.532], [8.527, 6.516, 22.527], [3.274, 8.91, 24.543], [5.002, 5.544, 18.745], [3.366, 5.304, 20.815], [10.237, 7.814, 20.258], [4.249, 3.756, 15.658], [1.527, 2.515, 24.118], [8.388, 6.843, 20.389], [5.027, 7.763, 24.116], [8.634, 0.141, 18.935], [5.414, 3.122, 19.505], [10.28, 5.101, 23.01], [3.278, 6.467, 24.485], [1.532, 6.511, 22.527], [10.276, 8.911, 24.54], [3.277, 10.348, 23.015], [6.678, 9.533, 19.067], [6.777, 6.471, 24.484], [6.778, 8.912, 24.542], [8.528, 1.269, 22.532], [1.501, 1.223, 20.467], [1.529, 3.982, 22.723], [3.207, 7.815, 20.655], [3.279, 3.662, 24.54], [3.278, 5.1, 23.01], [8.526, 7.766, 24.112], [5.029, 2.517, 24.114], [3.28, 1.22, 24.484], [8.68, 1.432, 20.398], [1.523, 1.262, 22.535], [6.822, 8.102, 20.623], [9.202, 0.122, 14.237], [6.778, 10.354, 23.017], [4.821, 1.541, 20.437], [10.245, 0.077, 20.916], [4.697, 1.88, 14.887], [8.528, 2.516, 24.118], [9.045, 2.855, 15.514], [1.441, 10.444, 18.935], [6.782, 1.222, 24.492], [1.529, 5.04, 19.033], [3.106, 4.96, 16.908], [1.563, 6.593, 20.383], [5.031, 8.257, 18.913], [8.131, 8.837, 16.31], [8.269, 3.009, 19.228], [4.642, 8.16, 15.661], [6.126, 3.678, 16.359], [0.815, 0.61, 15.203], [10.374, 4.5, 17.227], [7.063, 7.126, 15.712], [1.137, 2.793, 15.676], [1.442, 6.174, 16.955], [3.801, 2.592, 17.352], [7.152, 2.068, 14.538], [4.631, 0.683, 16.732], [8.409, 4.94, 13.219], [6.757, 4.332, 18.338], [3.772, 5.922, 12.882], [2.978, 10.09, 14.77], [8.5, 5.589, 18.83], [1.68, 7.722, 18.577], [3.942, 0.692, 13.02]]}, "structure_after_r2SCAN": {"cell_angstrom": [10.5, 10.5, 30.0], "elements": "O O O O O O Si Si O Si Si O Si Si O O O Si O O O O O Si O Si O O O O O O Si O O Si Si Si O Si O O O O Si O O O Si O O Si Si Si O Si O O O Si O Si O O O Si O O O Si O O O Hf O Hf O O Hf O O O O O Hf Hf O O O O O O Hf O Hf O O O O Hf O O O O O O Hf Hf Hf Hf O O Hf O O O Hf Hf O O O Hf O O O Hf Hf Hf O Hf O O O Hf Hf O O Hf O O O O O Hf O Lu O O O La O O O Lu O La Lu O Lu Lu O O O Lu", "tags": "01001011010111000000111110000110010111011001010100001110001000111111111121122112221212221211211211112221111212112222212221212222212112111211211111111111111111111111", "positions_angstrom": [[6.141, 8.973, 7.752], [2.079, 3.468, 11.096], [9.391, 1.949, 9.512], [10.166, 5.298, 6.706], [0.936, 7.847, 10.39], [6.963, 2.756, 8.865], [8.347, 3.196, 9.62], [10.235, 3.896, 15.726], [1.742, 6.793, 5.934], [4.563, 8.832, 10.91], [8.683, 5.002, 7.312], [6.12, 9.109, 11.278], [9.942, 5.272, 13.245], [2.873, 8.999, 15.654], [5.403, 3.307, 6.907], [3.148, 7.397, 8.111], [1.824, 9.548, 8.435], [3.17, 6.574, 6.706], [3.683, 3.306, 8.884], [4.172, 9.455, 9.501], [3.657, 9.424, 12.051], [5.981, 10.47, 13.628], [4.63, 5.885, 14.806], [3.583, 3.22, 10.529], [4.513, 7.144, 10.773], [0.199, 6.823, 6.456], [8.494, 9.266, 7.028], [4.538, 7.1, 5.978], [6.724, 8.22, 5.457], [4.235, 1.979, 11.246], [8.862, 0.316, 11.589], [7.877, 6.436, 7.091], [0.592, 8.653, 9.022], [2.808, 4.255, 13.576], [10.077, 9.801, 9.505], [9.034, 0.409, 9.98], [0.77, 7.728, 12.015], [5.412, 7.296, 15.046], [7.638, 0.006, 9.266], [7.257, 4.491, 12.138], [1.674, 7.98, 15.535], [3.407, 5.007, 6.958], [8.854, 4.558, 8.886], [10.176, 6.57, 12.346], [5.357, 8.448, 6.395], [6.17, 3.739, 13.019], [4.016, 9.436, 6.737], [0.224, 3.945, 12.761], [8.147, 7.855, 6.246], [7.968, 3.675, 6.627], [6.979, 1.038, 6.919], [7.304, 10.127, 7.74], [9.15, 9.836, 12.858], [5.274, 5.765, 10.334], [5.572, 7.748, 13.446], [4.506, 4.257, 7.873], [0.11, 7.644, 7.858], [5.345, 5.358, 8.787], [2.832, 9.899, 17.043], [3.329, 9.028, 8.185], [9.567, 7.525, 5.478], [6.842, 2.643, 7.255], [8.051, 3.461, 11.167], [7.963, 8.736, 13.067], [2.118, 7.226, 12.68], [6.378, 9.092, 12.878], [4.266, 4.693, 11.042], [9.827, 9.727, 16.782], [6.655, 5.674, 11.16], [1.734, 3.331, 12.698], [0.096, 9.105, 12.648], [1.797, 1.794, 13.171], [9.856, 4.133, 24.419], [9.814, 9.709, 18.763], [6.339, 0.909, 20.608], [9.854, 10.823, 22.894], [4.605, 9.705, 22.606], [6.368, 5.94, 20.733], [4.661, 7.151, 20.264], [4.604, 6.983, 22.407], [4.605, 4.453, 22.597], [6.353, 4.134, 24.416], [-0.391, 2.958, 20.096], [8.104, 9.708, 22.601], [3.138, 4.532, 18.718], [6.355, 5.572, 22.887], [9.857, 6.939, 24.359], [9.852, 1.69, 24.37], [2.569, 2.944, 19.961], [1.104, 9.703, 22.602], [9.808, 5.786, 20.772], [10.368, 5.348, 14.844], [1.104, 8.231, 23.99], [2.836, 0.481, 20.78], [9.582, 4.64, 19.102], [8.106, 4.458, 22.605], [6.282, 10.553, 16.884], [4.454, 0.666, 18.796], [7.87, 8.665, 18.368], [2.809, 9.591, 19.074], [4.612, 1.732, 22.41], [8.105, 6.986, 22.404], [2.852, 9.379, 24.421], [4.597, 5.967, 18.614], [2.962, 5.738, 20.696], [9.841, 8.248, 20.2], [3.918, 4.0, 15.589], [1.105, 2.984, 23.995], [7.997, 7.276, 20.238], [4.604, 8.232, 23.993], [8.242, 0.582, 18.804], [5.008, 3.566, 19.45], [9.857, 5.57, 22.887], [2.855, 6.936, 24.363], [1.109, 6.98, 22.405], [9.853, 9.38, 24.418], [2.855, 10.817, 22.892], [6.29, 9.939, 18.978], [6.354, 6.94, 24.362], [6.355, 9.381, 24.419], [8.106, 1.738, 22.41], [1.095, 1.652, 20.344], [1.107, 4.451, 22.601], [2.795, 8.246, 20.567], [2.856, 4.131, 24.418], [2.856, 5.569, 22.888], [8.104, 8.236, 23.989], [4.606, 2.986, 23.992], [2.857, 1.689, 24.362], [8.268, 1.852, 20.273], [1.101, 1.731, 22.412], [6.426, 8.535, 20.518], [9.058, 0.192, 14.231], [6.355, 10.823, 22.894], [4.411, 1.956, 20.309], [9.839, 0.503, 20.791], [4.465, 2.133, 14.81], [8.105, 2.985, 23.996], [9.022, 2.921, 15.36], [1.057, 10.87, 18.813], [6.359, 1.691, 24.37], [1.133, 5.46, 18.922], [2.726, 5.27, 16.791], [1.155, 7.015, 20.262], [4.63, 8.671, 18.822], [7.824, 9.241, 16.19], [7.862, 3.439, 19.144], [4.349, 8.348, 15.667], [5.838, 3.927, 16.315], [0.612, 0.833, 15.18], [10.06, 4.654, 17.147], [6.806, 7.425, 15.79], [1.076, 3.016, 15.676], [1.055, 6.482, 16.836], [3.503, 2.922, 17.283], [6.916, 2.325, 14.632], [4.286, 0.978, 16.633], [8.346, 5.055, 13.192], [6.373, 4.743, 18.257], [3.751, 6.074, 12.821], [2.812, 10.308, 14.694], [8.148, 6.009, 18.673], [1.27, 8.124, 18.488], [3.829, 0.813, 12.997]]}, "run_times": ["melt and quench of 2 cells with the learned potential PET-MAD, 64 runs (164 atoms): 2,063 to 4,478 s each on 4 vCPUs (AMD EPYC, Intel Xeon).", "r²SCAN relaxation, 128 runs (164 atoms): 134 to 1,118 s each on 16 vCPUs (AMD EPYC, Intel Xeon).", "HSE06 single point, 4 runs (164 atoms): 460 to 933 s each on 16 vCPUs (AMD EPYC, Intel Xeon)."]}